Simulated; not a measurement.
{"formula": "Ba3Er2P4S16", "space_group": "Pbcn", "property": "relaxed structure and ground state", "method": {"name": "MS2", "program": "VASP 6.6.1", "in_general": "The crystal is relaxed with density functional theory in VASP, a plane-wave PAW code, using MS2, a meta-GGA functional, with spin. DFT starts from a learned potential's guess (PET-MAD or PET-OMat) where that lies near the starting structure, and from the starting structure too where the guess goes far. A few collinear magnetic orders are tried wherever a moment survives, and the relaxation keeps the starting symmetry unless such an order lowers it. All this is at 0 K, for perfectly ordered crystals, without zero-point energy, spin–orbit coupling, a Hubbard U or long-range dispersion forces. VASP gives the energies, forces and stresses, and our own optimiser moves the atoms and the cell, with the stress corrected for the finite cutoff. In our tests, runs on one structure settled in states up to 0.17 eV per atom apart, and volumes were up to 8% too small.", "caveats": ["Holding 4f in the core can leave false steps in formation energy against La and Lu, which keep it in the valence. We haven't measured them in MS2. A frozen 4f shell overstates the lanthanides' contraction. In our r²SCAN tests against measured cells, insulators' volumes were typically 2% too large with Pr or Nd and 1 to 2% too small with Dy to Tm, against 0.5% too large with Y, La or Lu.", "Our PAW files hold the 4f electrons of Er in the core, as those of a trivalent ion, so its 4f moments and levels are left out unless a method treats that shell by name."]}, "notes": ["Er is calculated as trivalent, with its 4f electrons held in the core, so their moment and levels are left out.", "Holding 4f in the core can leave false steps in formation energy against La and Lu, which keep it in the valence. We haven't measured them in MS2. A frozen 4f shell overstates the lanthanides' contraction. In our r²SCAN tests against measured cells, insulators' volumes were typically 2% too large with Pr or Nd and 1 to 2% too small with Dy to Tm, against 0.5% too large with Y, La or Lu."], "values": {"volume_Å3_per_atom": 25.12, "density_g_per_cm3": 3.66, "formation_energy_eV_per_atom": -1.302, "band_gap_eV": 2.84, "least_direct_gap_eV": 2.86, "magnetic_order_without_4f_moments": "none"}, "structure": {"cell": {"a": 19.228, "b": 10.327, "c": 12.652}, "sites": [["Ba", "4c", 0, 0.1173, 0.25], ["Ba", "8d", 0.2269, 0.2098, 0.6079], ["Er", "8d", 0.0733, 0.3721, 0.8871], ["P", "8d", 0.1018, 0.4951, 0.1395], ["P", "8d", 0.131, 0.0647, 0.9513], ["S", "8d", 0.0161, 0.3882, 0.0981], ["S", "8d", 0.0326, 0.1225, 0.9141], ["S", "8d", 0.0677, 0.3217, 0.6703], ["S", "8d", 0.1472, 0.0715, 0.1119], ["S", "8d", 0.1496, 0.1136, 0.3942], ["S", "8d", 0.1513, 0.4361, 0.2696], ["S", "8d", 0.1662, 0.4956, 0.5135], ["S", "8d", 0.1908, 0.2106, 0.8858]], "relaxed_in": "MS2", "starting_structure": "a measured one from the Crystallography Open Database", "before_relaxation": {"space_group": "Pbcn", "cell": {"a": 19.078, "b": 10.241, "c": 12.568}, "sites": [["Ba", "4c", 0, 0.1194, 0.25], ["Ba", "8d", 0.2274, 0.2111, 0.6118], ["Er", "8d", 0.0734, 0.3715, 0.8872], ["P", "8d", 0.1023, 0.4947, 0.1401], ["P", "8d", 0.1311, 0.062, 0.9516], ["S", "8d", 0.0155, 0.3874, 0.0987], ["S", "8d", 0.0315, 0.1196, 0.9151], ["S", "8d", 0.0689, 0.3196, 0.6696], ["S", "8d", 0.1469, 0.0697, 0.1135], ["S", "8d", 0.15, 0.1176, 0.3943], ["S", "8d", 0.1518, 0.4326, 0.2702], ["S", "8d", 0.1676, 0.4948, 0.5137], ["S", "8d", 0.192, 0.2083, 0.8853]]}}, "measured": ["The calculation began from the structure of COD 4000671 (Klawitter et al., Chemistry of Materials, 2005, doi:10.1021/cm051860n)."], "notes_on_the_results": {"notes": ["Relaxed Ba₃Er₂P₄S₁₆: space group Pbcn, 100 atoms in the primitive cell, 25.12 Å³ per atom, 3.66 g/cm³", "Neighbours: Ba1 has 8 S (2 at 3.29, 2 at 3.36 and 4 at 3.41 Å) [distorted BaS₈ cube]. Ba2 has 9 S at 3.24 to 3.58 Å. Er has 8 S at 2.72 to 3.02 Å. P1 and P2 have 4 S at 2.00 to 2.07 Å. S1 and S3 have 1 P at 2.04 to 2.05 Å, 2 Er at 2.79 to 3.02 Å and 1 Ba at 3.37 to 3.41 Å. S2 and S6 have 1 P at 2.00 to 2.04 Å, 1 Er at 2.72 to 2.90 Å and 1 Ba at 3.29 to 3.46 Å. S4 has 1 P at 2.06 Å and 3 Ba (1 at 3.28, 1 at 3.31 and 1 at 3.36 Å). S5 has 1 P at 2.01 Å and 2 Ba at 3.24 and 3.41 Å. S7 and S8 have 1 P at 2.02 to 2.07 Å, 1 Er at 2.76 to 2.81 Å and 2 Ba at 3.25 to 3.58 Å. The shortest Ba–P distance is 3.90 Å.", "Formation energy: −1.302 eV per atom, from bcc Ba (space group Im-3m), hcp Er (space group P6_3/mmc), black P (space group Cmce; measured enthalpies usually start from red P or else from white P, which lies higher) and orthorhombic S₈ (space group Fddd).", "Magnetism: no moments survive from a start with parallel spins. Er's 4f moment is left out, since its 4f electrons are held in the core.", "Band gap (MS2): 2.84 eV, indirect, from Γ to a point near k = (0.04, 0.29, 0.28). At their nearest, the two edges' k-points lie 0.23 Å⁻¹ apart. The least direct gap is 2.86 eV, at a point near k = (0, 0, 0.22). Here k is in the reciprocal axes of the conventional cell."]}, "run_times": {"this_calculation": ["The learned potential PET-OMat, first guess at the structure, which DFT may not use (100 atoms): 16 s on 4 vCPUs (AMD EPYC).", "VASP, MS2 single point, 2 runs (100 atoms): 49 min (4 k-points, spin-polarised, light settings) and 66 min (12 k-points) on 16 vCPUs (AMD EPYC).", "The learned potential PET-OMat, finite-difference Hessian to precondition DFT's relaxation (100 atoms): 41 s on 4 vCPUs (AMD EPYC).", "VASP, MS2 relaxation (100 atoms, 4 k-points, 3 steps): 69 min on 32 vCPUs (AMD EPYC).", "VASP, MS2 single point with band energies, unfinished (100 atoms, 4 k-points): 6.0 h on 16 vCPUs (AMD EPYC).", "VASP, MS2 single point with band energies (100 atoms, 12 k-points, bands at 73 k-points): 3.6 h on 32 vCPUs (Intel Xeon).", "Together these used 280 vCPU-hours."]}}